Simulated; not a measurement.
{"formula": "Ba3V2O8", "space_group": "R-3m", "property": "relaxed structure and ground state", "method": {"name": "r²SCAN", "program": "ABINIT 10.8.3", "in_general": "The crystal is relaxed with density functional theory in ABINIT, a plane-wave PAW code, using r²SCAN, a meta-GGA functional, with spin. DFT starts from a learned potential's guess (PET-MAD or PET-OMat) where that lies near the starting structure, and from the starting structure too where the guess goes far. A few collinear magnetic orders are tried wherever a moment survives, and the relaxation keeps the starting symmetry unless such an order lowers it. All this is at 0 K, for perfectly ordered crystals, without zero-point energy, spin–orbit coupling, a Hubbard U or long-range dispersion forces. ABINIT's PAW files are the JTH set, which was made with PBE.", "caveats": ["With this program's PAW files, the formation energies of some oxides, nitrides and fluorides lay 0.04 to 0.07 eV per atom from another program's in tests."]}, "values": {"volume_Å3_per_atom": 16.09, "density_g_per_cm3": 5.09, "formation_energy_eV_per_atom": -3.093, "band_gap_eV": 4.12, "least_direct_gap_eV": 4.3, "magnetic_order": "none"}, "structure": {"cell": {"a": 5.81, "c": 21.468}, "sites": [["Ba", "3a", 0, 0, 0], ["Ba", "6c", 0, 0, 0.2053], ["V", "6c", 0, 0, 0.4074], ["O", "6c", 0, 0, 0.328], ["O", "18h", 0.161, 0.839, 0.5655]], "relaxed_in": "r²SCAN", "starting_structure": "a measured one from the Crystallography Open Database", "before_relaxation": {"space_group": "R-3m", "cell": {"a": 5.773, "c": 21.339}, "sites": [["Ba", "3a", 0, 0, 0], ["Ba", "6c", 0, 0, 0.2051], ["V", "6c", 0, 0, 0.4073], ["O", "6c", 0, 0, 0.3282], ["O", "18h", 0.1616, 0.8384, 0.5655]]}}, "measured": ["Measured at an unlisted temperature: a = 5.773 Å and c = 21.339 Å (Solid State Sciences 10, 370, 2008; COD 9017819). The relaxed volume is 1.9% larger. In the measured cell, the relaxed fractional coordinates put every atom within 0.01 Å of its measured place."], "notes_on_the_results": {"notes": ["Relaxed Ba₃V₂O₈: space group R-3m, 13 atoms in the primitive cell, 16.09 Å³ per atom, 5.09 g/cm³", "Neighbours: Ba1 has 12 O (6 at 2.78 and 6 at 3.36 Å). Ba2 has 10 O (1 at 2.64, 3 at 2.83 and 6 at 2.96 Å). V has 4 O (1 at 1.70 and 3 at 1.72 Å) [VO₄ tetrahedron]. O1 has 1 V at 1.70 Å and 4 Ba (1 at 2.64 and 3 at 3.36 Å). O2 has 1 V at 1.72 Å and 4 Ba (1 at 2.78, 1 at 2.83 and 2 at 2.96 Å). The shortest Ba–V distance is 3.55 Å, Ba–Ba 3.74 Å and V–V 3.98 Å.", "Formation energy: −3.093 eV per atom, from bcc Ba (space group Im-3m), bcc V (space group Im-3m) and O₂ molecules.", "Magnetism: no moments survive from a start with parallel spins.", "Band gap (r²SCAN): 4.12 eV, indirect, from the zone-boundary point k = (0, 0, 1.5) to the zone-boundary point k = (0.5, 0, 0.5). The least direct gap is 4.30 eV, at the zone-boundary point k = (0.5, 0, 0.5). Here k is in the reciprocal axes of the conventional cell."]}, "run_times": {"this_calculation": ["ABINIT, r²SCAN single point, 2 runs (13 atoms): 2.9 min (25 k-points, spin-polarised, light settings) and 4.2 min (108 k-points) on 16 vCPUs (AMD EPYC).", "The learned potential PET-OMat, finite-difference Hessian to precondition DFT's relaxation (13 atoms): 17 s on 4 vCPUs (AMD EPYC).", "ABINIT, r²SCAN relaxation (13 atoms, 25 k-points, 3 steps): 6.5 min on 16 vCPUs (AMD EPYC).", "ABINIT, r²SCAN single point with band energies (13 atoms, 50 k-points, bands at 117 k-points): 6.8 min on 16 vCPUs (AMD EPYC).", "Together these used 5.5 vCPU-hours."]}}